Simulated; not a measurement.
{"step": "CH3N(CH2)CH3* → CH3N(CH)CH3* + H*", "face": "Al₃Ti(110)", "about": "Part of a network of reactions for the thermal atomic layer deposition of Al3Ti on itself. The slab was cut from the crystal at rev-vdW-DF2's lattice (a = 3.833, c = 8.610 Å), and is 8.1 Å thick, with its lowest 57% of atoms held and Al outermost. In rev-vdW-DF2 it had the lowest surface energy of 23 endings of 9 low-index faces that aren't polar, each in its smallest cell, at chemical potentials midway between those of the film's equilibria with its two neighbouring solids. In rev-vdW-DF2's tests of this slab with Cl, CO and an adatom, a finer k-mesh than the energies' moved an energy of adsorption by up to 0.03 eV (1.9%), a wider cell (where the site was the same) by 0.007 eV (0.5%), and more held layers by 0.07 eV (4.5%), where the percentages are of those energies' mean size.", "method": "Plane-wave PAW DFT in our DFT code. rev-vdW-DF2 made the structures and vibrations, from starts that learned potentials proposed, and r²SCAN+rVV10, optB88-vdW and RPBE are single points on those structures. optB88-vdW is close kin to rev-vdW-DF2, so their agreement shows little, and RPBE has no dispersion, so it binds large fragments too weakly. A star marks what is adsorbed. Each fragment is alone in its cell on a clean face, where a film that grows is crowded and rough. Energies are electronic, with no zero-point energy unless they say so. The slab is Al66Ti18, with its lowest 48 atoms held, in a cell of 1.40 nm² by 27.5 Å, with a dipole correction. Its k-mesh is 2×2 shifted for structures and 3×3 shifted for energies, which are extrapolated from a Gaussian smearing of 0.2 eV. Each energy had a search for lower electronic states. rev-vdW-DF2's also tested for a magnet, and the other methods have spin only where it found one. Wavenumbers are with the slab held still, so by the reduced mass the stretch of a bond to one of its atoms is too low, by up to about half where that atom is much the lighter. Reactants and products are each at their lowest found, and apart, from runs that aren't among those timed here. Atoms count as bonded within 1.22 times the sum of their covalent radii plus 0.1 Å, and hollows of different stacking aren't told apart.", "search": "The learned potential PET-MAD began 18 scans and 40 guesses with the bonds half made, and refined the lowest, which it also tried at 24 other places. Another learned potential climbed from 32 copies of the lowest tops. DFT tried 1 of the lowest paths, and a lower one may exist. Moves between sites and conformers are taken to be faster than the step. One calculator jumped between all these structures, which is the likely cause of any warning on its trajectory's energy.", "known_errors": ["Against 15 barriers of small molecules on Ru, Rh, Ir and NiAl, derived from measurements (three are those of functionals that match molecular beams, one of them RPBE), the mean absolute error was 0.41 eV (46% of the mean size) in rev-vdW-DF2, 0.50 (55%) in r²SCAN+rVV10, 0.35 (39%) in optB88-vdW and 0.16 (18%) in RPBE. On average rev-vdW-DF2 put the 7 from the gas 0.56 eV (77%) too low, the 5 splittings on the surface 0.29 eV (31%) too low and the 3 recombinations 0.28 eV (22%) too high. In rev-vdW-DF2, 29 differences between them of over 0.2 eV (0.87 on average) were 58% off, and 86% had the right sign. So rev-vdW-DF2 missed our pass mark (0.2 eV and 25%, with differences under 50% off and 85% right in sign). RPBE met it. Trends between faces are barely tested. No measured case had a halogen, a precursor or a large ligand, or was on Mo or a silicide.", "A random 162 steps were searched again on PET-MAD alone, about three times as hard and from another seed. In rev-vdW-DF2 its top was over 0.1 eV lower (about 14% of a typical barrier) in 24, and that much higher in 11. Only 10 of the lower ones were converged saddles that lead to the products, and those were at most 0.5 eV lower.", "As a test of the program alone, VASP made r²SCAN+rVV10 single points on the same structures for 1099 steps of smaller fragments without spin. Its barriers differed from our DFT code's by a mean 0.004 eV (0.6% of their mean size), and by at most 0.03."], "outcome": "The top is a saddle that was converged on DFT's forces, with a negative curvature along its mode. DFT relaxations from its two sides gave the structures before and after it. Those could stop at 0.05 eV/Å, so either may be a shelf and no true minimum.", "top_above_the_reactants_eV": {"rev-vdW-DF2": 0.97, "r²SCAN+rVV10": 1.02, "optB88-vdW": 1.04, "RPBE": 1.24, "range": "0.27 eV, 25% of their mean size (0.07 eV without RPBE)"}, "reaction_energy_eV": {"rev-vdW-DF2": 0.63, "r²SCAN+rVV10": 0.66, "optB88-vdW": 0.65, "RPBE": 0.89, "range": "0.26 eV, 37% of their mean size (0.03 eV without RPBE)", "signs": "agree"}, "rates": {"about": "By transition-state theory, at kT/h over the highest in free energy of the top and the two sides, with no tunnelling, diffusion or count of equivalent paths. Where two fragments meet, a constant is per site, and is to be multiplied by both coverages. The adsorbate's atoms vibrate harmonically on a rigid slab, with imaginary modes and those under 50 cm⁻¹ raised to that, which understates the entropy of what is loosely bound.", "°C": [200, 300, 400], "forward": {"rev-vdW-DF2_zero_point_change_to_the_top_eV": -0.2, "rev-vdW-DF2_prefactor_over_the_top_at_300_°C_per_s": "5.7e+12", "log10_rate_constant_per_s": {"rev-vdW-DF2": [4.5, 6.0, 7.1], "r²SCAN+rVV10": [4.0, 5.6, 6.7], "optB88-vdW": [3.8, 5.4, 6.6], "RPBE": [1.7, 3.7, 5.1], "range": [2.8, 2.3, 2.0], "range_without_RPBE": [0.7, 0.6, 0.5]}}, "backward": {"rev-vdW-DF2_zero_point_change_to_the_top_eV": -0.03, "rev-vdW-DF2_prefactor_over_the_top_at_300_°C_per_s": "6.3e+12", "log10_rate_constant_per_s": {"rev-vdW-DF2": [9.5, 10.1, 10.5], "r²SCAN+rVV10": [9.2, 9.9, 10.3], "optB88-vdW": [8.9, 9.6, 10.2], "RPBE": [9.4, 10.0, 10.5], "range": [0.6, 0.5, 0.3], "range_without_RPBE": [0.6, 0.5, 0.3]}}}, "in_rev-vdW-DF2": {"apart": {"CH3N(CH2)CH3*": "C to 1 Al; N to 1 Al", "CH3N(CH)CH3*": "C to 2 Al and 1 Ti; N to 1 Al", "H*": "H to 2 Al and 1 Ti"}, "along_the_path": {"before": {"eV_against_the_top_on_the_structures_mesh": -1.0, "parting_C1–H2_Å": 1.1, "bonded": "C to 1 Al; N to 1 Al"}, "top": {"eV_against_the_top_on_the_structures_mesh": 0.0, "parting_C1–H2_Å": 1.76, "bonded": "C to 2 Al and 1 Ti; H to 1 Al and 1 Ti; N to 1 Al"}, "after": {"eV_against_the_top_on_the_structures_mesh": -0.35, "parting_C1–H2_Å": 2.66, "bonded": "C to 2 Al and 1 Ti; H to 2 Al and 1 Ti; N to 1 Al"}}, "at_the_top": {"bonds_to_the_slab_Å": {"C1–Al(s)": [1.99, 2.46], "C1–Ti(s)": [2.5], "H2–Ti(s)": [1.85], "H2–Al(s)": [1.97], "N4–Al(s)": [1.99]}, "own_bonds_Å": {"C1–N4": 1.5, "N4–C5": 1.48, "N4–C9": 1.48}, "bader_charge_e": -1.69, "bader_charges_e": {"C1": -0.72, "N4": -1.16, "C5": 0.29, "C9": 0.29}, "work_function_eV": {"clean": 4.3, "with_it": 3.72}, "d_band_centre_of_the_bonded_atoms_when_clean_eV": 1.23, "largest_move_of_a_slab_atom_Å": 0.2, "wavenumbers_cm-1": "847i 98 123 165 212 232 245 275 360 414 457 518 580 789 838 929 983 1068 1111 1141 1198 1224 1377 1403 1408 1417 1425 1438 1443 2900 2914 2920 2992 2994 3012 3020", "structure_Å": "C1 0.00 0.00 1.14; H2 0.80 1.47 0.58; H3 -0.54 0.64 1.86; N4 1.16 -0.68 1.82; C5 0.74 -1.78 2.72; H6 0.14 -2.51 2.15; H7 0.14 -1.38 3.55; H8 1.64 -2.28 3.11; C9 2.02 0.25 2.58; H10 1.45 0.70 3.41; H11 2.89 -0.30 2.98; H12 2.39 1.05 1.92; Ti(s) 0.30 1.00 -1.14; Al(s) -1.18 -1.17 0.05; Al(s) 1.81 -1.22 0.02; Al(s) 1.62 3.15 -0.02"}}, "run_times": ["a search for a fragment's poses with the learned potential PET-MAD (96 atoms): 471 s on 16 vCPUs (AMD EPYC).", "a search for a step's saddles with the learned potential PET-MAD (96 atoms): 936 s on 16 vCPUs (Intel Xeon).", "rev-vdW-DF2 search for a saddle and its ends in our DFT code, with the learned potential PET-MAD choosing the steps (96 atoms): 415 s on 16 vCPUs (AMD EPYC).", "rev-vdW-DF2 relaxation of a slab in our DFT code (84 atoms): 22 s on 16 vCPUs (AMD EPYC).", "rev-vdW-DF2 single point on a slab in our DFT code, with a search for lower electronic states, 3 runs (84 to 96 atoms): 15 to 220 s each on 16 vCPUs (AMD EPYC).", "r²SCAN+rVV10 single point on a slab in our DFT code, with a search for lower electronic states, 2 runs (84 to 96 atoms): 85 to 220 s each on 16 vCPUs (AMD EPYC, Intel Xeon).", "optB88-vdW single point on a slab in our DFT code, with a search for lower electronic states, 2 runs (84 to 96 atoms): 29 to 70 s each on 16 vCPUs (AMD EPYC, Intel Xeon).", "RPBE single point on a slab in our DFT code, with a search for lower electronic states, 2 runs (84 to 96 atoms): 21 to 55 s each on 16 vCPUs (AMD EPYC, Intel Xeon).", "searches for saddles and their ends with a learned potential, and not DFT (96 atoms): 9 s on one shared H100.", "rev-vdW-DF2 force constants of an adsorbate by finite differences in our DFT code, 2 runs (96 atoms): 434 to 1,141 s each on 16 vCPUs (AMD EPYC, Intel Xeon)."]}